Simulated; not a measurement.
{"formula": "Sr2CaIrO6", "space_group": "P2_1/c", "property": "band gap", "method": {"name": "HSE06, without phonons or spin–orbit coupling", "program": "dft", "known_error": "In our one test on a magnet of a 4d or 5d metal HSE06's gap was about 2 eV wider than the measured one, and in 44 magnetic insulators of 3d metals it missed by 0.7 eV on average."}, "notes": ["Spin–orbit coupling, which is left out, may change this gap.", "Coordinates of k are in the reciprocal axes of the conventional cell.", "The remaining notes are on the crystal's structure and ground state.", "The magnetic orders were compared without spin–orbit coupling, which is strong on Ir, and can change which is lowest.", "r²SCAN can choose the wrong magnetic order, or give one to a crystal that really has none."], "values": {"band_gap_eV": 1.81, "gap_type": "indirect", "valence_top_at": "zone-boundary point k = (0.5, 0.5, 0)", "conduction_bottom_at": "zone-boundary point k = (0, 0, 0.5)", "least_direct_gap_eV": 1.96, "least_direct_gap_at": "zone-boundary point k = (0, 0, 0.5)", "band_gap_with_spin_orbit_eV": null}, "structure": {"cell": {"a": 5.751, "b": 5.856, "c": 9.969, "beta": 124.9}, "sites": [["Sr", "4e", 0.2596, 0.0437, 0.7497], ["Ca", "2a", 0, 0, 0], ["Ir", "2d", 0.5, 0, 0.5], ["O", "4e", 0.1931, 0.0232, 0.2716], ["O", "4e", 0.2702, 0.69, 0.0391], ["O", "4e", 0.3585, 0.2313, 0.0445]], "relaxed_in": "r²SCAN", "starting_structure": "a calculated one from the Materials Project"}, "ground_state": {"method": "r²SCAN", "program": "dft", "energy_above_hull_meV_per_atom": 0, "band_gap_eV": 0.63, "band_gap_with_spin_orbit_eV": 0.56, "magnetic_order": "antiferromagnetic"}, "notes_on_the_results": {"notes": ["HSE06 with spin–orbit coupling isn't set up here for magnets. The change that the coupling makes in r²SCAN would leave a gap of 1.73 eV, but what it does to this partly filled shell there needn't hold in HSE06."]}, "run_times": {"this_property": ["HSE06 single point with band energies (20 atoms, 30 k-points, bands at 3 k-points, spin-polarised): 2.6 min on 16 vCPUs (AMD EPYC)."]}}